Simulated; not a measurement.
{"formula": "La4NiPd3", "space_group": "Pmm2", "property": "orbital make-up of the electronic states", "method": {"name": "r²SCAN, with Löwdin's projections of the states", "program": "our DFT code", "known_error": "In our tests on 61 crystals, our DFT code and VASP agreed within 0.05 eV on a centre and 1 point on a share nine times in ten, but another choice of orbitals often changes a share by 10 to 60% of itself, and typically moves a centre by 0.1 eV, or by 0.3 for an early metal's d and 0.7 for a metal's p."}, "notes": ["Our DFT code projects the states on free atoms' orbitals, made orthogonal by Löwdin's method, and our own script averages over energy, so counts and shares are approximate.", "A shell's centre is the mean energy of the middle 80% of its filled states, over all its element's atoms, and its marks are the means around their 10% and 90% points. Its count includes its share of the bonds, so a formally empty shell has one too.", "Energies are from the Fermi level, and states are counted down to −12 eV, or −17 for La 5d. A shell may have gaps between its marks, so its centre is a mean and needn't be a level. Weight in a distant band can pull a mark far out, and the centre too.", "Densities of states are of both spins, and are converged to about 5%, except beside narrow peaks and in dips. Those at the Fermi level are averaged over about 0.1 eV, so beside a steep edge they take in its tail.", "The rest of the states lies in shells that aren't named, such as most elements' outer s, or in no orbital, as between the atoms. Most metals' empty p shells aren't projected on, so their neighbours' counts and shares take in part of that weight.", "The d shell of La is wide enough to take in part of the neighbours' states, so its weight in the filled states and at the Fermi level can be too high.", "The f shell of La is empty in the free atom, so its count is mixed in from other states, and its weight in the filled states and at the Fermi level depends much on the projection."], "structure": {"cell": {"a": 3.944, "b": 4.613, "c": 10.956}, "sites": [["La", "1a", 0, 0, 0], ["La", "1b", 0, 0.5, 0.2784], ["La", "1c", 0.5, 0, 0.518], ["La", "1d", 0.5, 0.5, 0.7795], ["Ni", "1a", 0, 0, 0.7301], ["Pd", "1b", 0, 0.5, 0.5634], ["Pd", "1c", 0.5, 0, 0.2311], ["Pd", "1d", 0.5, 0.5, 0.0567]], "relaxed_in": "r²SCAN", "starting_structure": "a calculated one from the Alexandria database"}, "values": {"filled_shells": {"La 5d": {"electrons_per_atom": 2.1, "centre_eV": -2.09, "lower_mark_eV": -4.0, "upper_mark_eV": -0.3}, "La 4f": {"electrons_per_atom": 0.2, "centre_eV": -2.05, "lower_mark_eV": -3.8, "upper_mark_eV": -0.2}, "Ni 3d": {"electrons_per_atom": 8.9, "centre_eV": -1.68, "lower_mark_eV": -2.3, "upper_mark_eV": -1.3}, "Pd 4d": {"electrons_per_atom": 9.2, "centre_eV": -3.45, "lower_mark_eV": -4.1, "upper_mark_eV": -2.6}}, "states_at_the_fermi_level_per_eV_per_atom": 0.7, "mean_states_per_eV_per_atom_in_ranges_from_the_fermi_level": {"−1.5 to 0 eV": 0.62, "−0.3 to 0 eV": 0.69, "0 to 0.3 eV": 0.84, "0 to 1.5 eV": 1.12}, "shares_at_the_fermi_level_percent": {"La 5d": 62, "La 4f": 6, "Pd 4d": 5, "Ni 3d": 5, "the rest": 22}, "states_at_the_fermi_level_per_eV_per_atom_of_its_element": {"La 5d": 0.87, "La 4f": 0.085, "Ni 3d": 0.26, "Pd 4d": 0.097}}, "ground_state": {"method": "r²SCAN", "program": "our DFT code", "energy_above_hull_meV_per_atom": 10, "magnetic_order": "none"}, "notes_on_the_results": {"notes": ["Within 1.5 eV of the Fermi level the density of states, per eV and atom and averaged over about 0.1 eV, is highest (1.88) at the upper end of that range. Within 1.5 eV of the Fermi level it is lowest (0.13) at −1.00 eV."]}, "run_times": {"this_property": ["Our DFT code, r²SCAN single point with density of states (8 atoms, 288 k-points, 1,428-point k-mesh for the density of states): 48 s on 16 vCPUs (AMD EPYC)."]}}